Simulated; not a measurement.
{"formula": "Mg8NiIn2", "space_group": "Immm", "property": "optical response and colour of a metal", "method": {"name": "r²SCAN", "program": "dft", "known_error": "In our tests on 21 metals, its reflectance near 633 nm missed the measured one by 4 percentage points in the median, but by 19 to 28 in copper, TiN and AuAl₂, and in an earlier test by 38 in VN."}, "notes": ["The spectrum is that of independent particles, without local fields or spin–orbit coupling. The free electrons' damping isn't calculated, but taken as 0.1 eV. The transitions between bands are smeared by 0.1 eV, and their lifetimes, which would smooth peaks and dips, are left out.", "A reflectance is a flat surface's at normal incidence, and the colour is that of its mirror reflection in daylight. They and ε are means over polarisations. The film is free-standing and has that mean ε, and the sunlight is AM1.5G. The sphere is far smaller than the wavelength, and a value for a range is a mean over photon energy.", "The lowest plasmon is taken as the first energy at which ε₁ rises through zero with an ε₂ under 2, or under 5 if that zero is sharp. The strongest peak of energy loss can lie far higher. Over 8 eV ε₁ often grazes zero, so the plasmon can be many eV wide, and another zero could have counted. Its energy hasn't been tested against measurement."], "structure": {"cell": {"a": 4.84, "b": 6.643, "c": 14.352}, "sites": [["Mg", "4g", 0, 0.229, 0], ["Mg", "4i", 0, 0, 0.1832], ["Mg", "8l", 0, 0.2441, 0.3703], ["Ni", "2b", 0, 0.5, 0.5], ["In", "4j", 0.5, 0, 0.3197]], "relaxed_in": "r²SCAN", "starting_structure": "a calculated one from the Alexandria database"}, "values": {"unscreened_plasma_energy_of_free_electrons_eV": 5.4, "least_unscreened_plasma_energy_over_polarisations_eV": 5.24, "polarisation_of_plasmon_and_onset": "none, as they are those of the mean ε", "lowest_plasmon_eV": 11.52, "interband_onset_eV": null, "reflectance_percent": {"450 nm": 76, "550 nm": 74, "633 nm": 73, "650 nm": 72}, "permittivity_at_633_nm": {"ε1": -21, "ε2": 36}, "interband_ε2": {"0.5 eV": 62, "0.75 eV": 28, "1 eV": 23, "1.25 eV": 41, "1.5 eV": 45, "2 eV": 33, "3 eV": 10, "5 eV": 1.8}, "plasmonic_quality_−ε1/ε2_at_633_nm": 0.58, "colour_CIELAB": {"L*": 89, "a*": 0, "b*": -1, "C*": 1}, "sunlight_absorbed_by_an_opaque_piece_percent": 28, "daylight_through_a_10_nm_film_percent": 13, "width_of_hyperbolic_range_eV": 0.0, "absorption_of_a_small_sphere_in_water_um2_per_um3": {"400 to 700 nm": 8.9, "700 to 1350 nm": 3.5}, "mean_interband_ε2_from_800_to_2500_nm": 36}, "ground_state": {"method": "r²SCAN", "program": "dft", "energy_above_hull_meV_per_atom": 24, "magnetic_order": "none"}, "notes_on_the_results": {"notes": ["The free electrons' plasma energy is 5.40 eV (5.5 along a, 5.2 along b and 5.5 along c). The mean ε₁ first rises through zero at 1.07 eV, but with an ε₂ of 28 that is too damped to count as a plasmon. The lowest zero that is sharp, or has little loss, is the plasmon at 11.52 eV.", "Up to 8 eV, the mean ε₂ of the transitions between bands has a local peak of 46 at 1.4 eV. It is already over 1 at 0.3 eV, the lowest energy that is looked at, so no onset is given. A clear window, in which it stays under 1 just above the plasmon, is looked for only where the plasmon lies under 5 eV.", "At 633 nm, depending on the polarisation, it reflects 73% along a, 77% along b and 71% along c, a contrast of 6 points.", "The absorption of a small sphere of it in water has no strong, clear peak between 0.5 and 5 eV, but rises to 165 μm² per μm³ by 5 eV. The sphere's plasmon needs ε₁ near −3.5 and a small ε₂.", "From 1.29 eV to 1.53 eV, ε₁ is negative for one polarisation and positive for another, and that is the widest of several such stretches. But to count as hyperbolic it has to be larger in size than ε₂ in both, and no such range is 0.05 eV wide. Within that stretch it comes nearest at 1.35 eV, where ε is 6.6 + 43i along a, 9.1 + 50i along b and −10 + 53i along c."]}, "run_times": {"this_property": ["r²SCAN single point with independent-particle optics (11 atoms, 243 k-points, 135 bands, k·p interpolation between the k-points): 1.9 min on 4 vCPUs (AMD EPYC)."]}}